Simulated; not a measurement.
{"formula": "Cs2Mo7O22", "space_group": "C2/c", "property": "elastic stiffness", "method": {"name": "r²SCAN, from the stresses under strains of about 1% with the atoms relaxed, at 0 K", "program": "dft", "known_error": "In our tests of r²SCAN on semiconductors and insulators without moments, the bulk modulus was typically 6% from the measured one (167 crystals), and the shear modulus 4%, mostly too high (57)."}, "notes": ["The constants are the independent ones, in Voigt's notation, with x along a and y in the plane of a and b.", "The first three moduli are a polycrystal's, as Hill's means of Reuss's and Voigt's bounds, and they give the sound speeds and the Debye temperature. The hydrostatic bulk modulus is a single crystal's, in the limit of zero pressure. The minimum conductivity is Cahill's estimate of what vibrations alone would carry in the same solid fully disordered, at high temperature, and isn't the crystal's.", "An elastically stable crystal can still have unstable vibrations.", "The remaining notes are on the crystal's structure and ground state.", "In a wide-gap oxide of Ti, V, Nb, Ta, Mo or W, the gap in r²SCAN is typically 0 to 15% below the measured edge of absorption, by our tests."], "caution": "Some of these results are doubtful; see the notes after them.", "values": {"bulk_modulus_GPa": 23.1, "shear_modulus_GPa": 16.1, "young_modulus_GPa": 39.2, "poisson_ratio": 0.22, "elastically_stable": true, "elastic_constants_GPa": {"C11": 29.0, "C12": 16.3, "C13": 20.5, "C22": 79.4, "C23": 12.0, "C33": 49.0, "C44": 24.2, "C55": 17.9, "C66": 19.4, "C15": 9.8, "C25": 0.1, "C35": 18.7, "C46": 9.2}, "density_g_per_cm3": 4.37, "hydrostatic_bulk_modulus_GPa": 17.9, "bulk_modulus_bounds_GPa": [17.9, 28.3], "shear_modulus_bounds_GPa": [12.6, 19.5], "universal_anisotropy_index": 3.3, "bulk_over_shear_modulus": 1.44, "young_moduli_along_x_y_z_GPa": [18.1, 67.3, 24.7], "linear_compressibilities_along_x_y_z_per_TPa": [30.7, 3.02, 22.0], "longitudinal_sound_speed_km_per_s": 3.19, "transverse_sound_speed_km_per_s": 1.92, "mean_sound_speed_km_per_s": 2.12, "debye_temperature_K": 252, "minimum_lattice_thermal_conductivity_W_per_m_K": 0.62}, "structure": {"cell": {"a": 22.063, "b": 5.505, "c": 19.591, "beta": 124.51}, "sites": [["Cs", "8f", 0.1507, 0.1629, 0.1742], ["Mo", "4e", 0, 0.1237, 0.25], ["Mo", "8f", 0.0387, 0.2441, 0.9056], ["Mo", "8f", 0.1627, 0.357, 0.8618], ["Mo", "8f", 0.1906, 0.3142, 0.5268], ["O", "8f", 0.0153, 0.0194, 0.1677], ["O", "8f", 0.0216, 0.4751, 0.6423], ["O", "8f", 0.0374, 0.1938, 0.9904], ["O", "8f", 0.0759, 0.198, 0.8204], ["O", "8f", 0.0754, 0.3129, 0.3035], ["O", "8f", 0.1303, 0.0811, 0.4742], ["O", "8f", 0.1329, 0.4208, 0.9563], ["O", "8f", 0.1733, 0.394, 0.7827], ["O", "8f", 0.1913, 0.3439, 0.6141], ["O", "8f", 0.219, 0.3608, 0.4325], ["O", "8f", 0.226, 0.1301, 0.9194]], "relaxed_in": "r²SCAN", "starting_structure": "a measured one from the Crystallography Open Database"}, "ground_state": {"method": "r²SCAN", "program": "dft", "energy_above_hull_meV_per_atom": 4, "magnetic_order": "none"}, "notes_on_the_results": {"notes": ["The crystal is so anisotropic that its polycrystal's moduli are only a rough guide."]}, "run_times": {"this_property": ["r²SCAN relaxation in a fixed cell for the elastic constants, 9 runs (62 atoms, 36 k-points): from 59 s to 4.0 min (both of those: 8 steps) on 16 vCPUs, summing to 21 min."]}}